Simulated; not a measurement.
{"formula": "CaTi2O2(PO4)2", "space_group": "Fdd2", "property": "piezoelectric response", "method": {"name": "r²SCAN, from the Berry phases and stresses of strained cells, the Born charges and the vibrations at Γ, at 0 K", "program": "dft", "known_error": "In our tests of r²SCAN on three crystals like wurtzite, d₃₃ was 2 to 20% from the measured one, and a soft crystal's coefficients, or those whose electrons' and atoms' parts largely cancel, can be much further off."}, "notes": ["The coefficients are the independent ones of one domain, in Voigt's notation, with x along a and y in the plane of a and b. e is for a held strain, and d for a free crystal. Both change sign in the inverted crystal.", "The remaining notes are on the crystal's structure and ground state.", "In a wide-gap oxide of Ti, V, Nb, Ta, Mo or W, the gap in r²SCAN is typically 0 to 15% below the measured edge of absorption, by our tests."], "values": {"largest_longitudinal_e_C_per_m2": 1.15, "largest_longitudinal_d_pC_per_N": 5.8, "largest_shear_d_pC_per_N": 8.6, "size_of_hydrostatic_d_pC_per_N": 4.5, "largest_longitudinal_g_mV_m_per_N": 31.9, "largest_thickness_coupling_k2_percent": 3.0, "largest_shear_thickness_coupling_k2_percent": 4.3, "largest_clamped_film_e31f_C_per_m2": 0.62, "largest_harvesting_figure_GPa": 1.8, "e_C_per_m2": {"e15": -0.82, "e24": -0.01, "e31": -0.89, "e32": 0.02, "e33": -0.72}, "d_pC_per_N": {"d15": -8.6, "d24": -0.1, "d31": -5.4, "d32": 2.6, "d33": -1.7}, "elastic_constants_GPa": {"C11": 167, "C12": 65.0, "C13": 96.7, "C22": 200, "C23": 86.9, "C33": 253, "C44": 65.9, "C55": 95.1, "C66": 76.9}}, "structure": {"cell": {"a": 11.732, "b": 16.102, "c": 7.223}, "sites": [["Ca", "8a", 0, 0, 0], ["Ti", "16b", 0.1152, 0.1201, 0.6108], ["P", "16b", 0.0002, 0.2081, 0.9953], ["O", "16b", 0.0001, 0.4171, 0.9955], ["O", "16b", 0.0117, 0.15, 0.828], ["O", "16b", 0.0141, 0.3482, 0.6659], ["O", "16b", 0.1045, 0.2347, 0.4766], ["O", "16b", 0.1071, 0.2631, 0.0139]], "relaxed_in": "r²SCAN", "starting_structure": "a calculated one from the Materials Project"}, "ground_state": {"method": "r²SCAN", "program": "dft", "energy_above_hull_meV_per_atom": 44, "magnetic_order": "none"}, "notes_on_the_results": {"notes": ["The longitudinal e is largest in size along (x, y, z) = (0.73, 0.00, 0.68), at −1.15 C/m². Of that, +0.03 comes from the electrons with the atoms held, and −1.18 from the atoms' shifts.", "A plate's most nearly longitudinal thickness vibration has a coupling k² of up to 3.0%, with the plate's normal along (x, y, z) = (0.84, 0.00, 0.55). Along it, the static permittivity with the cell held is 19.3, and the stiffness against stretching is 225 GPa. A shear thickness vibration's k² is up to 4.3%, with the normal along a. Its motion is along (x, y, z) = (0.00, 0.00, 1.00), with an e of 0.82 C/m² in size and a stiffness at zero field of 95.1 GPa. The static permittivity along that normal is 17.6.", "In a film that its substrate holds in the plane, the transverse coefficient e₃₁,f, which is the charge on its faces for a stretch in the plane, is up to 0.62 C/m² in size, with the film's normal along c. With that normal, e₃₁,f is −0.62 C/m² for a stretch along (x, y, z) = (1.00, 0.00, 0.00), against +0.27 for one across that. Of the −0.62, +0.08 comes from the electrons with the atoms held, and −0.70 from the atoms' shifts, to which the vibration at 662 cm⁻¹ (85% O and 14% Ti, by kinetic energy) gives −0.66. The harvesting figure e₃₁,f²/ε is up to 1.8 GPa, with the normal along c, where the film's relative permittivity is 23.6.", "In size, the largest longitudinal d is 5.8 pC/N, along (x, y, z) = (0.79, 0.00, 0.62). The largest voltage coefficient g of a plate with electrodes on its faces, which is d over the free crystal's permittivity, both along its normal, is 31.9 mV m/N, along (x, y, z) = (0.82, 0.00, 0.57). The largest shear coefficient of any cut is 8.6 pC/N in size, with the field along a, and the shear in a plane that contains the field. The hydrostatic coefficient, which is the polarisation that an equal pressure on all sides gives, is 4.5 pC/N in size. For a field along the polar axis, in whichever sense gives the larger result, the least of the three principal strain coefficients is −2.6 pC/N."]}, "run_times": {"this_property": ["r²SCAN DFPT Γ-point phonons, permittivity and Born charges with their ground state (30 atoms, 32 k-points, further k-points of its own for the field's response): 2.9 min on 16 vCPUs (Intel Xeon).", "r²SCAN DFPT Γ-point phonons with their ground state (30 atoms, 135 k-points): 4.2 min on 16 vCPUs (Intel Xeon).", "r²SCAN single point with Berry-phase polarisation (30 atoms, 4×4×4 k-mesh): 49 s on 4 vCPUs (Intel Xeon).", "r²SCAN single point with Berry-phase polarisation, 6 runs (30 atoms, 4×4×4 k-mesh): 9 to 33 s each on 16 vCPUs, summing to 1.9 min.", "Together these used 2.5 vCPU-hours."]}}